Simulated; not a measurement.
{"formula": "Mn3Pd4Cu", "space_group": "Fmmm", "property": "relaxed structure and formation energy", "method": {"name": "r²SCAN", "program": "dft", "known_error": "On magnetic metals in our tests, it missed measured formation enthalpies by 0.08 eV per atom and volumes by 2% on average. Its competing phases and elements may have used any of our builds. Put on one zero, their energies agreed within 0.13 meV per atom in nine of ten, but about one magnetic run in fifty ended in another state."}, "notes": ["A learned potential took the relaxation's first steps, and DFT finished it. No distortion of lower symmetry was looked for, except any that an order of spins or orbitals brings, so the crystal may be unstable against one.", "The hull is built from a list of measured and predicted phases of these elements, in the same method. Most of those were relaxed by a learned potential and then loosely by DFT, which in a few left the potential's cell as it was.", "In our tests the cohesive energies of 22 transition metals missed by 0.4 eV per atom on average, and a compound carries its elements' errors in proportion.", "The states at the Fermi level are averaged over about 0.1 eV.", "A label such as Mn1 counts that element's sites, in the structure's order.", "The formation energy is relative to antiferromagnetic δ-Mn (lower in r²SCAN than its usual form), fcc Pd (ferromagnetic in r²SCAN, unlike the real metal; the moments lower that metal by about 10 meV per Pd atom) and fcc Cu.", "Our list of phases has no other structure of this formula, so none was compared.", "r²SCAN can give a metal moments that are too large, or that the real one lacks, and can choose the wrong order.", "r²SCAN's large moments on Mn made several metals' volumes over 5% too large in our tests."], "caution": "Some of these results are doubtful; see the notes after them.", "values": {"formation_energy_eV_per_atom": -0.462, "energy_above_hull_meV_per_atom": 0, "cohesive_energy_eV_per_atom": 4.21, "band_gap_eV": 0.0, "states_at_fermi_level_per_eV_per_atom": 0.23, "unenhanced_sommerfeld_coefficient_mJ_per_K2_per_mol_of_atoms": 0.55, "density_g_per_cm3": 9.45, "volume_Å3_per_atom": 14.37, "magnetic_order": "antiferromagnetic", "kind_of_order_is_decided_in_this_method": true, "net_moment_μB_per_formula_unit": 0.0, "dimensions_of_bonding": 3, "is_polar": false, "nearest_neighbours_Å": {"Mn–Pd": 2.66, "Pd–Cu": 2.68}, "neighbours": {"Mn1": "8 Pd at 2.68 Å, 2 Cu at 2.84 Å and 2 Mn at 2.88 Å [cuboctahedron]", "Mn2": "8 Pd (4 at 2.66 and 4 at 2.72 Å), 1 Cu at 2.78 Å and 3 Mn (2 at 2.84 and 1 at 2.88 Å) [cuboctahedron]", "Pd": "6 Mn (2 at 2.66, 2 at 2.68 and 2 at 2.72 Å), 2 Cu at 2.68 Å and 4 Pd (1 at 2.81, 2 at 2.84 and 1 at 2.85 Å) [cuboctahedron]", "Cu": "8 Pd at 2.68 Å and 4 Mn (2 at 2.78 and 2 at 2.84 Å) [cuboctahedron]"}, "lowest_mixture_of_other_formulas": [{"formula": "MnPd", "space_group": "P4/mmm", "share_of_atoms": 0.5, "formation_energy_eV_per_atom": -0.544, "structure_is_from": "the Materials Project"}, {"formula": "MnPd2Cu", "space_group": "P4/mmm", "share_of_atoms": 0.5, "formation_energy_eV_per_atom": -0.364, "structure_is_from": "OQMD"}], "energy_above_that_mixture_meV_per_atom": -7}, "structure": {"cell": {"a": 5.676, "b": 7.153, "c": 11.329}, "sites": [["Mn", "4a", 0, 0, 0], ["Mn", "8i", 0, 0, 0.2545], ["Pd", "16j", 0.25, 0.25, 0.1242], ["Cu", "4b", 0, 0, 0.5]], "relaxed_in": "r²SCAN", "before_relaxation": {"source": "a calculated one from the Alexandria database", "space_group": "I4/mmm", "cell": {"a": 4.442, "c": 12.024}, "sites": [["Mn", "2a", 0, 0, 0], ["Mn", "4e", 0, 0, 0.2548], ["Pd", "8g", 0, 0.5, 0.1246], ["Cu", "2b", 0, 0, 0.5]]}}, "notes_on_the_results": {"notes": ["The crystal's relaxation began in space group I4/mmm with 8 atoms in the primitive cell, and didn't keep that symmetry.", "Against the structure on which the magnetic orders were first compared, the lowest one's relaxation strains the crystal by up to 12.9%.", "Its electrons could fill whole bands, but these overlap the next by at least 1.35 eV."]}, "run_times": {"relaxation_and_ground_state": ["The learned potential PET-OMat, first guess at the structure, which DFT may not use (8 atoms): 8 s on 4 vCPUs (AMD EPYC).", "r²SCAN single point, 18 runs (spin-polarised): from 7 s (8 atoms, 75 k-points) to 39 s (16 atoms, 128 k-points, light settings) on 4 vCPUs (AMD EPYC), summing to 6.0 min.", "r²SCAN single point, 5 runs (16 atoms, spin-polarised): from 12 s (128 k-points, light settings) to 27 s (360 k-points) on 16 vCPUs (AMD EPYC), summing to 94 s.", "r²SCAN relaxation, 5 runs (spin-polarised): from 13 s (8 atoms, 400 k-points, 6 steps) to 39 s (16 atoms, 180 k-points, 8 steps) on 16 vCPUs (AMD EPYC), summing to 2.2 min.", "r²SCAN single point with band energies (16 atoms, 360 k-points, bands at 173 k-points, spin-polarised): 57 s on 16 vCPUs (AMD EPYC).", "Together these used 1.7 vCPU-hours."]}}